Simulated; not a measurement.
{"title": "an adsorbed TaCl₄ taking Cl from the terrace, and leaving as TaCl₅, on Ta(110) with 4 Cl on the cell's terrace", "sort": "a metal adatom's uptake of a ligand, and its desorption", "process": "chemical etching, by neutral molecules or atoms in a vacuum, with no ions, light or solvent", "equation": "*TaCl₄ + *Cl → TaCl₅(g)", "notation": "A star marks an atom or group that is bound to the metal, and (g) one molecule in the gas. The adatom is written with every ligand that touches it, whether or not that also touches the terrace.", "surface": "Ta(110), with one Ta adatom as *TaCl₄, and 4 further Cl on the terrace in each cell (3.3 per nm²). A learned potential relaxed 240 arrangements, and DFT 3 of the lowest that have just those ligands on the adatom, a further Cl near it and a whole terrace. The lowest that kept those ligands and the terrace in DFT is used, and another form may be lower.", "series": [{"series": "A metal's adatom takes a ligand from the terrace and desorbs (the element that it takes: Cl; the atoms of that element that it already has: 4; its other ligands, which are O atoms: 0; the atoms of that element on the cell's terrace: 4)", "what_changes": "the metal and its face", "here": "Ta on Ta(110)"}, {"series": "A metal's adatom takes a ligand from the terrace and desorbs (the metal and its face: Ta on Ta(110); the atoms of that element that it already has: 4; its other ligands, which are O atoms: 0; the atoms of that element on the cell's terrace: 4)", "what_changes": "the element that it takes", "here": "Cl"}, {"series": "A metal's adatom takes a ligand from the terrace and desorbs (the metal and its face: Ta on Ta(110); the element that it takes: Cl; its other ligands, which are O atoms: 0; the atoms of that element on the cell's terrace: 4)", "what_changes": "the atoms of that element that it already has", "here": 4}, {"series": "A metal's adatom takes a ligand from the terrace and desorbs (the metal and its face: Ta on Ta(110); the element that it takes: Cl; the atoms of that element that it already has: 4; its other ligands, which are O atoms: 0)", "what_changes": "the atoms of that element on the cell's terrace", "here": 4}], "method": {"slab": "The slab was cut from the bulk crystal, with 4 atomic layers. The lowest 2 are held at the bulk's places. For this record DFT relaxed all but the 32 held atoms of the slab's 73 (Ta₆₅Cl₈), in a periodic cell of 11.41 by 11.41 Å at 109° (1.23 nm²) that is 22.5 Å high.", "dft": "Plane-wave PAW DFT, with a cutoff of 510 eV (around which the plane waves fade out), a 3×3 mesh of k-points shifted from Γ by 0.5 and 0.5 of a step, Gaussian smearing of 0.2 eV and a dipole correction. Each gas is one molecule in a box, at the same cutoff. Structures were converged on r²SCAN+rVV10's own forces, to 0.03 eV/Å unless a doubt says otherwise, by our optimiser, in which a learned potential only chooses the next point. Each energy is then a single point with a search for lower electronic states, magnetic ones included. The values in rev-vdW-DF2 and RPBE are such single points on r²SCAN+rVV10's structures, and not those methods' own minima or saddles. RPBE has no dispersion term, so can put a state that dispersion binds, as it does a large adsorbed molecule, far too high.", "search": "Paths were searched with the potential PET-MAD (PET-MAD-S 1.6, learned from r²SCAN without spin), with D3(BJ) added. From 4 choices of reacting atoms it relaxed 240 poses with the bonds half made, tried to climb from 0 of them to saddles, and drove the bonds from 78 other starts, and found 0 paths. The choices were of these sorts: with Cl pulled along the terrace; with Cl pulled off the terrace. A path, or another reaction altogether, may exist. Beside those counts, a second search from 20 new starts, with another learned potential, offered DFT no further path.", "zero_point_terms": "They are harmonic, from the vibrations of 9 atoms at and around the reacting bonds, with all the others held."}, "known_errors": ["This sort of step hasn't been checked against measurements. In a related check of 14 measured bonds of H, O, Cl and I atoms to metals, r²SCAN+rVV10 overbound by a mean 12% (28% in the four with a halogen), where RPBE erred by 5%.", "In 25 such steps whose site and path were searched again, from other seeds and harder, the barrier moved by a mean 0.09 eV (16%). It fell by 0.1 to 0.2 eV in four, and rose by 0.1 to 0.5 eV in six. ", "Energies are electronic ones, extrapolated to no smearing, with no zero-point, thermal or entropy terms and no spin–orbit coupling. They hold for this slab and coverage, and the slab's size wasn't varied for this case.", "The adatom stands for one that a step edge, an ion or earlier etching has supplied, and the cost of making it isn't included. Real metals often etch through a thicker reacted layer, or as dimers and trimers, which weren't calculated."], "doubts": ["Some of these results are doubtful; see the notes after them."], "reacting_bonds": {"mechanism_searched": "The adatom binds one more Cl, which may also stay bound to the terrace. The path ends at the adsorbed TaCl₅, if that has a minimum, and the desorption is then given only as an energy.", "bonds_to_form": ["Ta65–Cl70"], "bonds_free_to_break_or_stay": ["Ta51–Cl70", "Ta63–Cl70"]}, "outcome": "No path for this step was found, so the barrier is unknown. The search ended thus: “The search with the potential found no path.” The product is the lowest that a separate search with the potential found, relaxed by DFT.", "values": [{"quantity": "barrier", "definition": "No path was found.", "eV": null}, {"quantity": "reaction energy", "definition": "The energy of the products apart less that of the surface before the step. It's negative where the step releases energy. The surface after is the lowest of 3 relaxed forms.", "eV": {"r²SCAN+rVV10": 5.93, "rev-vdW-DF2": 5.16, "RPBE": 2.83}, "agreement": "The slab's 2 methods with dispersion agree on the sign, and span 0.77 eV, or 13% of r²SCAN+rVV10's value. RPBE, without dispersion, has the same sign as r²SCAN+rVV10.", "zero_point_term_to_add_eV": {"r²SCAN+rVV10": -0.01}}, {"quantity": "reaction energy to the lowest adsorbed product found", "definition": "The energy of the lowest adsorbed product of a separate search, to which no path was calculated, less that of the surface before the step. In it the adatom is on 4 terrace atoms, and has Cl at 2.39 Å (clear of the terrace), Cl at 2.51 Å (on 3 terrace atoms), Cl at 2.55 Å (on 3 terrace atoms), Cl at 2.56 Å (on 3 terrace atoms) and Cl at 2.58 Å (on 3 terrace atoms).", "eV": {"r²SCAN+rVV10": 0.94, "rev-vdW-DF2": 1.0, "RPBE": 0.99}, "agreement": "The slab's 2 methods with dispersion agree on the sign, and span 0.06 eV, or 6% of r²SCAN+rVV10's value. RPBE, without dispersion, has the same sign as r²SCAN+rVV10."}, {"quantity": "desorption energy from the lowest adsorbed product found", "definition": "The energy of the products apart less that of this adsorbed product. No barrier to it was searched for.", "eV": {"r²SCAN+rVV10": 4.99, "rev-vdW-DF2": 4.16, "RPBE": 1.84}, "agreement": "The slab's 2 methods with dispersion agree on the sign, and span 0.83 eV, or 17% of r²SCAN+rVV10's value. RPBE, without dispersion, has the same sign as r²SCAN+rVV10."}], "notes": ["In the surface after the step the other adsorbed Cl atoms are in the lowest arrangement that was relaxed for this record, so the energies to the gas include their rearranging."], "states": {"about": "All of these are r²SCAN+rVV10's, unless a key names another method. An atom's number is its place in the cell, and a bonded neighbour is any atom within about 1.3 times the sum of the covalent radii, which at a saddle can be a mere contact. Energies count from the surface before the step, with any arriving gas far away. Where a molecule has no bound empty level, its LUMO is a state of its box. A d band's centre is taken from 10 eV below the Fermi level to 5 eV above. The dipole is the whole cell's, and is positive where its positive end is on top.", "in_order": [{"state": "the surface before the step", "is": "a minimum", "energy_eV": 0.0, "lengths_Å": {"Ta65–Cl70": 4.85, "Ta51–Cl70": 2.59, "Ta63–Cl70": 2.55}, "bonded_neighbours_Å": {"Ta51": "Cl70 2.59, 10 Ta at 2.76 to 3.33", "Ta63": "Cl70 2.55, 10 Ta at 2.75 to 3.42", "Ta65": "Cl66 2.43, Cl67 2.43, Cl68 2.64, Cl69 2.65, Ta61 2.63, Ta49 2.67, Ta64 3.32, Ta50 3.32", "Cl70": "Ta63 2.55, Ta52 2.57, Ta51 2.59"}, "bader_charges_e": {"Ta51": 0.15, "Ta63": 0.12, "Ta65": 0.98, "Cl70": -0.72}, "work_function_eV": 4.11, "d_band_centres_from_the_fermi_level_eV": {"Ta51": 0.61, "Ta63": 0.58, "Ta65": 0.25}, "dipole_e_Å": 0.61}, {"state": "the surface after the step", "is": "a minimum", "bonded_neighbours_Å": {"Ta51": "Cl73 2.52, 10 Ta at 2.77 to 3.53", "Ta63": "10 Ta at 2.77 to 3.30, Cl73 2.83"}, "bader_charges_e": {"Ta51": 0.09, "Ta63": 0.03}, "work_function_eV": 4.57, "dipole_e_Å": 0.32}, {"state": "the leaving gas", "is": "a molecule of TaCl₅", "lengths_Å": {"Ta65–Cl70": 2.32}, "bonded_neighbours_Å": {"Ta65": "Cl67 2.27, Cl68 2.27, Cl69 2.27, Cl70 2.32, Cl66 2.32", "Cl70": "Ta65 2.32"}, "bader_charges_e": {"Ta65": 2.56, "Cl70": -0.54}, "homo_lumo_gap_eV": {"r²SCAN+rVV10": 3.79}}]}, "structures": {"about": "Positions in Å of the reacting groups and the atoms that hold them, with the vacuum along +z. The minima and saddles are r²SCAN+rVV10's. The slab is periodic in its plane, so two bonded atoms may be printed a cell apart.", "the surface before the step": "Ta49 3.82 5.41 12.79; Ta50 2.90 8.07 13.13; Ta51 1.96 10.74 12.91; Ta52 4.82 2.70 13.02; Ta53 6.69 5.34 13.04; Ta57 -1.88 5.44 12.91; Ta61 0.97 5.33 12.76; Ta62 -0.04 8.08 12.89; Ta63 2.83 -0.07 12.94; Ta64 1.82 2.74 13.07; Ta65 2.34 5.38 15.01; Cl66 2.75 7.69 15.65; Cl67 1.81 3.09 15.64; Cl68 4.84 4.54 15.03; Cl69 -0.16 6.26 14.93; Cl70 4.26 0.93 14.79", "the surface after the step": "Ta49 3.87 5.48 12.94; Ta50 6.66 -2.69 12.86; Ta51 5.77 0.10 12.94; Ta52 4.76 2.69 12.87; Ta53 6.66 5.37 12.85; Ta57 9.53 5.43 12.91; Ta61 4.72 -5.37 12.90; Ta62 3.73 -2.78 12.94; Ta63 2.83 0.02 12.90; Ta64 1.83 2.59 12.94"}, "notes_on_the_results": {"doubts": ["The program warned of the electronic state or energy of the lowest adsorbed product (density in vacuum)."]}, "run_times": ["search for an adatom's site with the learned potential PET-MAD and D3(BJ), 2 runs (73 atoms): 428 to 499 s each on 16 vCPUs (AMD EPYC).", "r²SCAN+rVV10 relaxation, with the learned potential PET-MAD choosing the steps, 10 runs (67 to 73 atoms): 240 to 1,783 s each on 16 vCPUs (AMD EPYC, AMD EPYC 9755, Intel Xeon).", "r²SCAN+rVV10 single point, with a search for lower electronic states, 10 runs (67 to 73 atoms): 1,278 to 3,067 s each on 16 vCPUs (AMD EPYC, Intel Xeon).", "r²SCAN+rVV10 relaxations of a molecule in the DFT code, from several shapes and spins (6 atoms): 78 s on 8 vCPUs (AMD EPYC).", "starts for a second search with the learned potential PET-MAD and D3(BJ), 3 runs (73 atoms): 373 to 420 s each on 8 vCPUs (AMD EPYC).", "searches for saddles and their ends with a learned potential, and not DFT, 3 runs (73 atoms): 18 to 36 s each on one shared H100.", "search for the step's paths with the learned potential PET-MAD and D3(BJ), 3 runs (73 atoms): 1,095 to 2,957 s each on 16 vCPUs (AMD EPYC).", "search for the lowest product with the learned potential PET-MAD and D3(BJ) (73 atoms): 114 s on 16 vCPUs (AMD EPYC).", "relaxations with the learned potential PET-MAD and D3(BJ) (67 atoms): 178 s on 8 vCPUs (Intel Xeon).", "r²SCAN+rVV10 relaxation of a molecule in the DFT code, with the learned potential PET-MAD choosing the steps, 2 runs (6 atoms): 19 to 55 s each on 8 vCPUs (AMD EPYC, Intel Xeon).", "r²SCAN+rVV10 single point of a molecule in the DFT code, with a search for lower electronic states, 2 runs (6 atoms): 85 to 107 s each on 8 vCPUs (Intel Xeon).", "rev-vdW-DF2 single point of a molecule in the DFT code, with a search for lower electronic states (6 atoms): 40 s on 8 vCPUs (Intel Xeon).", "RPBE single point of a molecule in the DFT code, with a search for lower electronic states (6 atoms): 27 s on 8 vCPUs (Intel Xeon).", "rev-vdW-DF2 single point, with a search for lower electronic states, 3 runs (67 to 73 atoms): 562 to 1,313 s each on 16 vCPUs (AMD EPYC, Intel Xeon).", "RPBE single point, with a search for lower electronic states, 3 runs (67 to 73 atoms): 575 to 1,109 s each on 16 vCPUs (Intel Xeon).", "r²SCAN+rVV10 force constants by finite differences in the DFT code, 2 runs (67 to 73 atoms): 954 to 5,311 s each on 16 vCPUs (Intel Xeon, Intel Xeon 6975P-C).", "r²SCAN+rVV10 force constants by finite differences in the DFT code (6 atoms): 273 s on 8 vCPUs (Intel Xeon)."]}